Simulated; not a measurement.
{"formula": "In2Ga", "space_group": "I4/mcm", "property": "plasma frequency and Fermi velocity", "method": {"name": "r²SCAN", "program": "The DFT code and BoltzTraP2 26.3.1", "known_error": "In our tests on 28 metals, its plasma frequencies missed the measured ones by 13% in the median and were mostly too high, most of all in the magnets Fe and FeSn, at 1.7 and 2.6 times the measured."}, "notes": ["BoltzTraP2 interpolated the bands from 936 irreducible k-points. The sums over the Fermi surface are at 300 K, without spin–orbit coupling. The plasma frequency is Drude's, unscreened. All electrons are taken to have one mean free path λ, which isn't calculated. Correlations that make electrons heavier are left out."], "structure": {"cell": {"a": 7.127, "c": 5.623}, "sites": [["In", "8h", 0.154, 0.654, 0], ["Ga", "4a", 0, 0, 0.25]], "relaxed_in": "r²SCAN", "starting_structure": "a calculated one from the Alexandria database"}, "values": {"plasma_frequency_eV": 8.55, "rms_fermi_velocity_1e5_m_per_s": 13.1, "resistivity_times_mean_free_path_1e-16_ohm_m2": 9.11, "lowest_plasma_frequency_eV": 8.44, "highest_plasma_frequency_eV": 8.75, "resistivity_times_mean_free_path_along_best_axis_1e-16_ohm_m2": 8.75, "resistivity_times_mean_free_path_along_worst_axis_1e-16_ohm_m2": 9.3}, "ground_state": {"method": "r²SCAN", "program": "dft", "energy_above_hull_meV_per_atom": 54, "magnetic_order": "none"}, "notes_on_the_results": {"notes": ["The plasma frequency is 8.44 eV in the ab plane and 8.75 along c, with a root mean square of 8.55. On their own k-mesh, these sums have 0.39 states per eV and atom at the Fermi level.", "The resistivity times λ is 9.30 × 10⁻¹⁶ Ω m² in the ab plane and 8.75 along c, with a harmonic mean of 9.11."]}, "run_times": {"this_property": ["r²SCAN single point with band energies, 2 runs (6 atoms, 7×7×7 k-mesh): 11 s (bands at 60 k-points) and 14 s (bands at 150 k-points) on 4 vCPUs (AMD EPYC).", "r²SCAN single point with band energies, 5 runs (6 atoms, 7×7×7 k-mesh): from 7 s (bands at 351 k-points) to 13 s (bands at 936 k-points) on 16 vCPUs (AMD EPYC), summing to 49 s.", "BoltzTraP2, band interpolation and Boltzmann transport, 4 runs (6 atoms, 7 bands): from 9 s (150 irreducible k-points) to 14 s (936 irreducible k-points) on 4 vCPUs (AMD EPYC), summing to 50 s.", "Together these used 18 vCPU-minutes."]}}